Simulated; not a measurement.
{"series": "Sb on Sn in Zn₂SnO₄", "what_changes": "the dopant's concentration, and with it the shape of its ordered array", "about": "These values are gathered from the members' own records, and the series may have further members that aren't given here. A pair of members is compared in the methods that have both. The methods disagree on it if two put it in opposite orders, each by more than any stated margin, and it's otherwise too close to tell if one is within that margin. Signs are counted likewise. A percentage is null where the mean size is within the margin. Agreement between methods doesn't show that they're right.", "quantities": [{"quantity": "free electrons for each dopant, with holes negative", "methods_and_checks": ["Plane-wave PAW calculations in VASP 6.6.1 (our patched build) of ordered supercells with the undoped lattice, on r²SCAN's structures (with rVV10 in a layered host), with no spin–orbit coupling. Our own script unfolds their bands onto the host's."], "members": [{"member": "6.25% of the Sn sites (7.7×10²⁰ cm⁻³)", "r²SCAN": 1.0, "TASK": 1.0, "LAK": 1.0}, {"member": "12.5% of the Sn sites (1.5×10²¹ cm⁻³)", "note": "In HSE06, r²SCAN, TASK and LAK its effect on the Fermi level is uncertain.", "HSE06": 1.0, "r²SCAN": 1.0, "TASK": 1.0, "LAK": 1.0}, {"member": "25% of the Sn sites (3.1×10²¹ cm⁻³)", "HSE06": 1.0, "r²SCAN": 1.0, "TASK": 1.0, "LAK": 1.0}], "agreement": {"margin": 0.15, "all methods": {"on_each_member's_sign": {"agree": 3, "disagree": 0}, "on_each_pair's_order": {"agree": 0, "disagree": 0, "too_close_to_tell": 3}}, "TASK against r²SCAN": {"on_each_member's_sign": {"agree": 3, "disagree": 0}, "on_each_pair's_order": {"agree": 0, "disagree": 0, "too_close_to_tell": 3}, "mean_difference": 0.0, "mean_absolute_difference_as_percent_of_the_mean_size": 0.0, "mean_absolute_difference_in_changes_between_members_as_percent_of_their_mean_size": null}, "LAK against r²SCAN": {"on_each_member's_sign": {"agree": 3, "disagree": 0}, "on_each_pair's_order": {"agree": 0, "disagree": 0, "too_close_to_tell": 3}, "mean_difference": 0.0, "mean_absolute_difference_as_percent_of_the_mean_size": 0.0, "mean_absolute_difference_in_changes_between_members_as_percent_of_their_mean_size": null}, "HSE06 against r²SCAN": {"on_each_member's_sign": {"agree": 2, "disagree": 0}, "on_each_pair's_order": {"agree": 0, "disagree": 0, "too_close_to_tell": 1}, "mean_difference": 0.0, "mean_absolute_difference_as_percent_of_the_mean_size": 0.0, "mean_absolute_difference_in_changes_between_members_as_percent_of_their_mean_size": null}}}, {"quantity": "the change in the gap between the host's band edges, at the undoped lattice, in eV", "methods_and_checks": ["Plane-wave PAW calculations in VASP 6.6.1 (our patched build) of ordered supercells with the undoped lattice, on r²SCAN's structures (with rVV10 in a layered host), with no spin–orbit coupling. Our own script unfolds their bands onto the host's. None of these functionals has the carriers' dynamical screening, which narrows a real doped crystal's gap, and only the hybrid has part of their exchange. The gap's narrowing by carriers missed our check: for Si in β-Ga₂O₃ and Zn in GaAs, HSE06 gave only about 12% of that inferred from measurements, and the meta-GGAs about 5%. It missed our check on the differences between one host's dopants. The array's shape matters. For 147 dopants in two shapes of cell, scaled to one concentration, r²SCAN's change of gap differed by a median of 0.012 eV (28% of it), and for one in ten by over 0.04 eV, or more than its own size. The edges are the host's own, at 0.56 of the way from Γ to Z and at Γ, and each is the mean of any states that the dopant splits, at one k-point of the cell. Its own states, a split-off one or another valley may lie further into the gap."], "members": [{"member": "6.25% of the Sn sites (7.7×10²⁰ cm⁻³)", "r²SCAN": -0.059, "TASK": -0.092, "LAK": -0.058}, {"member": "12.5% of the Sn sites (1.5×10²¹ cm⁻³)", "note": "In HSE06, r²SCAN, TASK and LAK its effect on the Fermi level is uncertain.", "HSE06": -0.242, "r²SCAN": -0.101, "TASK": -0.157, "LAK": -0.097}, {"member": "25% of the Sn sites (3.1×10²¹ cm⁻³)", "HSE06": -0.485, "r²SCAN": -0.237, "TASK": -0.349, "LAK": -0.235}], "agreement": {"margin": 0.01, "all methods": {"on_each_member's_sign": {"agree": 3, "disagree": 0}, "on_each_pair's_order": {"agree": 3, "disagree": 0}}, "TASK against r²SCAN": {"on_each_member's_sign": {"agree": 3, "disagree": 0}, "on_each_pair's_order": {"agree": 3, "disagree": 0}, "mean_difference": -0.067, "mean_absolute_difference_as_percent_of_the_mean_size": 50.6, "mean_absolute_difference_in_changes_between_members_as_percent_of_their_mean_size": 44.4}, "LAK against r²SCAN": {"on_each_member's_sign": {"agree": 3, "disagree": 0}, "on_each_pair's_order": {"agree": 3, "disagree": 0}, "mean_difference": 0.00233, "mean_absolute_difference_as_percent_of_the_mean_size": 1.8, "mean_absolute_difference_in_changes_between_members_as_percent_of_their_mean_size": 1.7}, "HSE06 against r²SCAN": {"on_each_member's_sign": {"agree": 2, "disagree": 0}, "on_each_pair's_order": {"agree": 1, "disagree": 0}, "mean_difference": -0.195, "mean_absolute_difference_as_percent_of_the_mean_size": 115.1, "mean_absolute_difference_in_changes_between_members_as_percent_of_their_mean_size": 78.7}}}, {"quantity": "the change in the gap once the lattice is free, in eV", "methods_and_checks": ["Plane-wave PAW calculations in VASP 6.6.1 (our patched build) of ordered supercells with the undoped lattice, on r²SCAN's structures (with rVV10 in a layered host), with no spin–orbit coupling. Our own script unfolds their bands onto the host's. None of these functionals has the carriers' dynamical screening, which narrows a real doped crystal's gap, and only the hybrid has part of their exchange. The gap's narrowing by carriers missed our check: for Si in β-Ga₂O₃ and Zn in GaAs, HSE06 gave only about 12% of that inferred from measurements, and the meta-GGAs about 5%. It missed our check on the differences between one host's dopants. The array's shape matters. For 147 dopants in two shapes of cell, scaled to one concentration, r²SCAN's change of gap differed by a median of 0.012 eV (28% of it), and for one in ten by over 0.04 eV, or more than its own size. The edges are the host's own, at 0.56 of the way from Γ to Z and at Γ, and each is the mean of any states that the dopant splits, at one k-point of the cell. Its own states, a split-off one or another valley may lie further into the gap. To that is added the undoped host's change of gap, in r²SCAN, under the strain that would free the doped cell."], "members": [{"member": "6.25% of the Sn sites (7.7×10²⁰ cm⁻³)", "r²SCAN": -0.072, "TASK": -0.105, "LAK": -0.071}, {"member": "12.5% of the Sn sites (1.5×10²¹ cm⁻³)", "note": "In HSE06, r²SCAN, TASK and LAK its effect on the Fermi level is uncertain.", "HSE06": -0.269, "r²SCAN": -0.129, "TASK": -0.185, "LAK": -0.124}, {"member": "25% of the Sn sites (3.1×10²¹ cm⁻³)", "HSE06": -0.535, "r²SCAN": -0.287, "TASK": -0.399, "LAK": -0.285}], "agreement": {"margin": 0.01, "all methods": {"on_each_member's_sign": {"agree": 3, "disagree": 0}, "on_each_pair's_order": {"agree": 3, "disagree": 0}}, "TASK against r²SCAN": {"on_each_member's_sign": {"agree": 3, "disagree": 0}, "on_each_pair's_order": {"agree": 3, "disagree": 0}, "mean_difference": -0.067, "mean_absolute_difference_as_percent_of_the_mean_size": 41.2, "mean_absolute_difference_in_changes_between_members_as_percent_of_their_mean_size": 36.7}, "LAK against r²SCAN": {"on_each_member's_sign": {"agree": 3, "disagree": 0}, "on_each_pair's_order": {"agree": 3, "disagree": 0}, "mean_difference": 0.00267, "mean_absolute_difference_as_percent_of_the_mean_size": 1.6, "mean_absolute_difference_in_changes_between_members_as_percent_of_their_mean_size": 1.9}, "HSE06 against r²SCAN": {"on_each_member's_sign": {"agree": 2, "disagree": 0}, "on_each_pair's_order": {"agree": 1, "disagree": 0}, "mean_difference": -0.194, "mean_absolute_difference_as_percent_of_the_mean_size": 93.3, "mean_absolute_difference_in_changes_between_members_as_percent_of_their_mean_size": 68.4}}}, {"quantity": "the Fermi level's depth into the conduction band, in eV", "methods_and_checks": ["Plane-wave PAW calculations in VASP 6.6.1 (our patched build) of ordered supercells with the undoped lattice, on r²SCAN's structures (with rVV10 in a layered host), with no spin–orbit coupling. Our own script unfolds their bands onto the host's. The rise of the absorption edge, or of the Fermi level over the valence edge, missed our check: for 10 donors in oxides and GaN, HSE06's was always above the measured one, by a median of 0.24 eV, or 82%, and the meta-GGAs' by 0.23 to 0.29 eV. It had the right order in 39 of the 41 pairs of one lab's samples that differ by over 0.05 eV. Between two shapes of cell, for 120 donors and acceptors in r²SCAN, the dopant's effect on the Fermi level differed by a median of 0.006 eV (2% of its depth), and for one in ten by over 0.04 eV (9%). Its effect on the mass differed by under 4% of the mass for nine in ten."], "members": [{"member": "6.25% of the Sn sites (7.7×10²⁰ cm⁻³)", "r²SCAN": 0.957, "TASK": 0.865, "LAK": 0.935}, {"member": "12.5% of the Sn sites (1.5×10²¹ cm⁻³)", "note": "In HSE06, r²SCAN, TASK and LAK its effect on the Fermi level is uncertain.", "HSE06": 1.408, "r²SCAN": 1.361, "TASK": 1.245, "LAK": 1.342}, {"member": "25% of the Sn sites (3.1×10²¹ cm⁻³)", "HSE06": 1.881, "r²SCAN": 1.784, "TASK": 1.611, "LAK": 1.776}], "agreement": {"margin": 0.03, "all methods": {"on_each_member's_sign": {"agree": 3, "disagree": 0}, "on_each_pair's_order": {"agree": 3, "disagree": 0}}, "TASK against r²SCAN": {"on_each_member's_sign": {"agree": 3, "disagree": 0}, "on_each_pair's_order": {"agree": 3, "disagree": 0}, "mean_difference": -0.127, "mean_absolute_difference_as_percent_of_the_mean_size": 9.3, "mean_absolute_difference_in_changes_between_members_as_percent_of_their_mean_size": 9.8}, "LAK against r²SCAN": {"on_each_member's_sign": {"agree": 3, "disagree": 0}, "on_each_pair's_order": {"agree": 3, "disagree": 0}, "mean_difference": -0.0163, "mean_absolute_difference_as_percent_of_the_mean_size": 1.2, "mean_absolute_difference_in_changes_between_members_as_percent_of_their_mean_size": 1.7}, "HSE06 against r²SCAN": {"on_each_member's_sign": {"agree": 2, "disagree": 0}, "on_each_pair's_order": {"agree": 1, "disagree": 0}, "mean_difference": 0.072, "mean_absolute_difference_as_percent_of_the_mean_size": 4.6, "mean_absolute_difference_in_changes_between_members_as_percent_of_their_mean_size": 11.8}}}, {"quantity": "the electrons' optical mass, in free electron masses", "methods_and_checks": ["Plane-wave PAW calculations in VASP 6.6.1 (our patched build) of ordered supercells with the undoped lattice, on r²SCAN's structures (with rVV10 in a layered host), with no spin–orbit coupling. Our own script unfolds their bands onto the host's. The masses missed our check against measured plasma energies: for 10 pairs of host and dopant, HSE06's median error was 32%, and the meta-GGAs' 19 to 34%. In HSE06, Mo in In₂O₃ got no mass, and counts as a miss. P in Ge was within 1%, Sn in In₂O₃ about 10% too light, C in GaAs 45% too heavy, and Nb in SrTiO₃ 65% too light. Two labs' masses for Al in ZnO themselves differ by a factor of 1.8. Between two shapes of cell, for 120 donors and acceptors in r²SCAN, the dopant's effect on the Fermi level differed by a median of 0.006 eV (2% of its depth), and for one in ten by over 0.04 eV (9%). Its effect on the mass differed by under 4% of the mass for nine in ten."], "members": [{"member": "6.25% of the Sn sites (7.7×10²⁰ cm⁻³)", "r²SCAN": 0.4, "TASK": 0.42, "LAK": 0.4}, {"member": "12.5% of the Sn sites (1.5×10²¹ cm⁻³)", "note": "In HSE06, r²SCAN, TASK and LAK its effect on the Fermi level is uncertain.", "HSE06": 0.436, "r²SCAN": 0.467, "TASK": 0.478, "LAK": 0.462}, {"member": "25% of the Sn sites (3.1×10²¹ cm⁻³)", "HSE06": 0.57, "r²SCAN": 0.628, "TASK": 0.665, "LAK": 0.609}], "agreement": {"margin": 0.05, "all methods": {"on_each_member's_sign": {"agree": 3, "disagree": 0}, "on_each_pair's_order": {"agree": 3, "disagree": 0}}, "TASK against r²SCAN": {"on_each_member's_sign": {"agree": 3, "disagree": 0}, "on_each_pair's_order": {"agree": 3, "disagree": 0}, "mean_difference": 0.0227, "mean_absolute_difference_as_percent_of_the_mean_size": 4.5, "mean_absolute_difference_in_changes_between_members_as_percent_of_their_mean_size": 11.4}, "LAK against r²SCAN": {"on_each_member's_sign": {"agree": 3, "disagree": 0}, "on_each_pair's_order": {"agree": 3, "disagree": 0}, "mean_difference": -0.008, "mean_absolute_difference_as_percent_of_the_mean_size": 1.6, "mean_absolute_difference_in_changes_between_members_as_percent_of_their_mean_size": 8.3}, "HSE06 against r²SCAN": {"on_each_member's_sign": {"agree": 2, "disagree": 0}, "on_each_pair's_order": {"agree": 1, "disagree": 0}, "mean_difference": -0.0445, "mean_absolute_difference_as_percent_of_the_mean_size": 8.1, "mean_absolute_difference_in_changes_between_members_as_percent_of_their_mean_size": 16.8}}}, {"quantity": "the electrons' optical mass over that of the undoped host's rigid bands with as many, less one, in %", "methods_and_checks": ["Plane-wave PAW calculations in VASP 6.6.1 (our patched build) of ordered supercells with the undoped lattice, on r²SCAN's structures (with rVV10 in a layered host), with no spin–orbit coupling. Our own script unfolds their bands onto the host's. Between two shapes of cell, for 120 donors and acceptors in r²SCAN, the dopant's effect on the Fermi level differed by a median of 0.006 eV (2% of its depth), and for one in ten by over 0.04 eV (9%). Its effect on the mass differed by under 4% of the mass for nine in ten."], "members": [{"member": "6.25% of the Sn sites (7.7×10²⁰ cm⁻³)", "r²SCAN": 0.0, "TASK": 1.0, "LAK": 0.0}, {"member": "12.5% of the Sn sites (1.5×10²¹ cm⁻³)", "note": "In HSE06, r²SCAN, TASK and LAK its effect on the Fermi level is uncertain.", "HSE06": -3.0, "r²SCAN": 0.0, "TASK": -1.0, "LAK": 0.0}, {"member": "25% of the Sn sites (3.1×10²¹ cm⁻³)", "HSE06": 2.0, "r²SCAN": 8.0, "TASK": 9.0, "LAK": 7.0}], "agreement": {"margin": 8.0, "all methods": {"on_each_member's_sign": {"agree": 0, "disagree": 0, "too_close_to_tell": 3}, "on_each_pair's_order": {"agree": 0, "disagree": 0, "too_close_to_tell": 3}}, "TASK against r²SCAN": {"on_each_member's_sign": {"agree": 0, "disagree": 0, "too_close_to_tell": 3}, "on_each_pair's_order": {"agree": 0, "disagree": 0, "too_close_to_tell": 3}, "mean_difference": 0.333, "mean_absolute_difference_as_percent_of_the_mean_size": null, "mean_absolute_difference_in_changes_between_members_as_percent_of_their_mean_size": null}, "LAK against r²SCAN": {"on_each_member's_sign": {"agree": 0, "disagree": 0, "too_close_to_tell": 3}, "on_each_pair's_order": {"agree": 0, "disagree": 0, "too_close_to_tell": 3}, "mean_difference": -0.333, "mean_absolute_difference_as_percent_of_the_mean_size": null, "mean_absolute_difference_in_changes_between_members_as_percent_of_their_mean_size": null}, "HSE06 against r²SCAN": {"on_each_member's_sign": {"agree": 0, "disagree": 0, "too_close_to_tell": 2}, "on_each_pair's_order": {"agree": 0, "disagree": 0, "too_close_to_tell": 1}, "mean_difference": -4.5, "mean_absolute_difference_as_percent_of_the_mean_size": null, "mean_absolute_difference_in_changes_between_members_as_percent_of_their_mean_size": null}}}, {"quantity": "the rise of the vertical absorption edge with electrons, at the undoped lattice, in eV", "methods_and_checks": ["Plane-wave PAW calculations in VASP 6.6.1 (our patched build) of ordered supercells with the undoped lattice, on r²SCAN's structures (with rVV10 in a layered host), with no spin–orbit coupling. Our own script unfolds their bands onto the host's. None of these functionals has the carriers' dynamical screening, which narrows a real doped crystal's gap, and only the hybrid has part of their exchange. The rise of the absorption edge, or of the Fermi level over the valence edge, missed our check: for 10 donors in oxides and GaN, HSE06's was always above the measured one, by a median of 0.24 eV, or 82%, and the meta-GGAs' by 0.23 to 0.29 eV. It had the right order in 39 of the 41 pairs of one lab's samples that differ by over 0.05 eV."], "members": [{"member": "6.25% of the Sn sites (7.7×10²⁰ cm⁻³)", "r²SCAN": 0.89, "TASK": 0.763, "LAK": 0.871}, {"member": "12.5% of the Sn sites (1.5×10²¹ cm⁻³)", "note": "In HSE06, r²SCAN, TASK and LAK its effect on the Fermi level is uncertain.", "HSE06": 1.164, "r²SCAN": 1.253, "TASK": 1.079, "LAK": 1.238}, {"member": "25% of the Sn sites (3.1×10²¹ cm⁻³)", "HSE06": 1.392, "r²SCAN": 1.539, "TASK": 1.251, "LAK": 1.536}], "agreement": {"margin": 0.03, "all methods": {"on_each_member's_sign": {"agree": 3, "disagree": 0}, "on_each_pair's_order": {"agree": 3, "disagree": 0}}, "TASK against r²SCAN": {"on_each_member's_sign": {"agree": 3, "disagree": 0}, "on_each_pair's_order": {"agree": 3, "disagree": 0}, "mean_difference": -0.196, "mean_absolute_difference_as_percent_of_the_mean_size": 16.0, "mean_absolute_difference_in_changes_between_members_as_percent_of_their_mean_size": 24.8}, "LAK against r²SCAN": {"on_each_member's_sign": {"agree": 3, "disagree": 0}, "on_each_pair's_order": {"agree": 3, "disagree": 0}, "mean_difference": -0.0123, "mean_absolute_difference_as_percent_of_the_mean_size": 1.0, "mean_absolute_difference_in_changes_between_members_as_percent_of_their_mean_size": 2.5}, "HSE06 against r²SCAN": {"on_each_member's_sign": {"agree": 2, "disagree": 0}, "on_each_pair's_order": {"agree": 1, "disagree": 0}, "mean_difference": -0.118, "mean_absolute_difference_as_percent_of_the_mean_size": 8.5, "mean_absolute_difference_in_changes_between_members_as_percent_of_their_mean_size": 20.3}}}, {"quantity": "the lattice's mean linear strain over the dopants' density, in Å³", "methods_and_checks": ["r²SCAN in VASP 6.6.1 (our patched build): the stress of an ordered supercell, relaxed at the undoped lattice, over the host's stiffness. Against measured lattices, for 17 dopants in Si, Ge, diamond, GaAs, GaSb and two oxides, the median error in the strain over the dopants' density was 0.25 Å³, or 9%, with every sign right, which passed our check. In those oxides, Nb's in SrTiO₃ was 1% too large, and Sn's in In₂O₃ 37% too small. It has no layered host."], "members": [{"member": "6.25% of the Sn sites (7.7×10²⁰ cm⁻³)", "r²SCAN": 1.51}, {"member": "12.5% of the Sn sites (1.5×10²¹ cm⁻³)", "note": "In HSE06, r²SCAN, TASK and LAK its effect on the Fermi level is uncertain.", "r²SCAN": 1.48}, {"member": "25% of the Sn sites (3.1×10²¹ cm⁻³)", "r²SCAN": 1.36}]}]}